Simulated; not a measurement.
{"series": "SiH4* + I* → SiH3* + HI* on TaSi₂(10-12)", "what_changes": "the layer that covers the face", "about": "These values are gathered from the members' own records, and the series may have further members that aren't given here. A pair of members is compared in the methods that have both. The methods disagree on it if two put it in opposite orders, each by more than any stated margin, and it's otherwise too close to tell if one is within that margin. Signs are counted likewise. A percentage is null where the mean size is within the margin. Agreement between methods doesn't show that they're right.", "quantities": [{"quantity": "the top above the reactants, in eV", "methods_and_checks": ["Plane-wave PAW DFT. rev-vdW-DF2 made the structures and vibrations, from starts that learned potentials proposed, and r²SCAN+rVV10, optB88-vdW and RPBE are single points on those structures. optB88-vdW is close kin to rev-vdW-DF2, so their agreement shows little. RPBE has no dispersion, so it binds large fragments too weakly, to the slab and to each other. A star marks what is adsorbed. Energies are electronic, with no zero-point energy unless they say so. PET-MAD ran with D3 dispersion. A covered cell keeps its whole layer, and no barrier to getting through that is counted. Against 15 barriers of small molecules on Ru, Rh, Ir and NiAl, derived from measurements (three are those of functionals that match molecular beams, one of them RPBE), the mean absolute error was 0.41 eV (46% of the mean size) in rev-vdW-DF2, 0.50 (55%) in r²SCAN+rVV10, 0.35 (39%) in optB88-vdW and 0.16 (18%) in RPBE. On average rev-vdW-DF2 put the 7 from the gas 0.56 eV (77%) too low, the 5 splittings on the surface 0.29 eV (31%) too low and the 3 recombinations 0.28 eV (22%) too high. In rev-vdW-DF2, 29 differences between them of over 0.2 eV (0.87 on average) were 58% off, and 86% had the right sign. So rev-vdW-DF2 missed our pass mark (0.2 eV and 25%, with differences under 50% off and 85% right in sign). RPBE met it. Trends between faces are barely tested. No measured case had a halogen, a precursor or a large ligand, or was on Mo or a silicide. That check is of clean faces. Among spectators only two values were checked, water's binding among O on Ru and CO's barrier to burning among O on Rh (with 0.44 of a layer, against the measured 0.5), and the mean absolute error was 0.18 eV (20% of the mean size) in rev-vdW-DF2, 0.33 (37%) in r²SCAN+rVV10, 0.18 (21%) in optB88-vdW and 0.27 (30%) in RPBE. These are too few for a pass."], "members": [{"member": "none", "r²SCAN+rVV10": 1.77, "optB88-vdW": 1.56, "RPBE": 1.4}, {"member": "I*, 10 in the cell, or 6.5 a nm²", "note": "Its own record lists doubts.", "rev-vdW-DF2": 1.43, "r²SCAN+rVV10": 1.36, "optB88-vdW": 1.52, "RPBE": 1.79}]}]}